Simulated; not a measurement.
{"formula": "RbMn5Se8", "space_group": "C2/m", "property": "band gap", "method": {"name": "HSE06, without phonons or spin–orbit coupling", "program": "dft", "known_error": "In our tests HSE06 and r²SCAN disagreed on which magnets are half-metals, as on Co₂MnSi and Co₂FeSi, and we have no test of one spin's gap against measurement."}, "notes": ["HSE06 exaggerates a metal's splitting of the spins, and can make a half-metal of one that really has no such gap, or no moments.", "The calculation keeps the crystal's symmetry, so it could miss a gap that needs orbitals or charges to order, or atoms to pair.", "The remaining notes are on the crystal's structure and ground state.", "Without a U, r²SCAN can turn an insulating sulfide or selenide with moments into a metal, as r²SCAN did GaV₄S₈ in our tests, though most such metals had no gap in HSE06 either.", "r²SCAN can give a metal moments that are too large, or that the real one lacks, and can choose the wrong order.", "r²SCAN's large moments on Mn made several metals' volumes over 5% too large in our tests."], "structure": {"cell": {"a": 19.073, "b": 3.757, "c": 9.151, "beta": 104.38}, "sites": [["Rb", "2a", 0, 0, 0], ["Mn", "2d", 0, 0.5, 0.5], ["Mn", "4i", 0.158, 0, 0.4772], ["Mn", "4i", 0.2051, 0, 0.8406], ["Se", "4i", 0.073, 0, 0.6571], ["Se", "4i", 0.2622, 0, 0.3433], ["Se", "4i", 0.3332, 0, 0.0085], ["Se", "4i", 0.4161, 0, 0.6738]], "relaxed_in": "r²SCAN", "starting_structure": "a calculated one, made by putting other elements into a structure from the Materials Project or the Crystallography Open Database and relaxing it with the learned potential PET-OMat"}, "values": {"band_gap_eV": 0.0, "gap_of_one_spin_eV": 2.2}, "ground_state": {"method": "r²SCAN", "program": "dft", "energy_above_hull_meV_per_atom": 16, "band_gap_eV": 0.0, "magnetic_order": "ferromagnetic"}, "notes_on_the_results": {"notes": ["It is a half-metal in HSE06: the minority spin has a gap of 2.20 eV, with the Fermi level about 0.7 eV above the gap's lower edge.", "In r²SCAN it is a half-metal too."]}, "run_times": {"this_property": ["HSE06 single point with band energies (14 atoms, 60 k-points, bands at 13 k-points, spin-polarised): 2.1 min on 16 vCPUs (Intel Xeon).", "HSE06 single point with band energies (14 atoms, 60 k-points, bands at 13 k-points, spin-polarised): 63 s on 32 vCPUs (AMD EPYC).", "PBEsol+U single point, 2 runs (14 atoms, 10 k-points, spin-polarised): 9 to 15 s each on 4 vCPUs (Intel Xeon).", "PBEsol+U search for the lowest filling of the orbitals (14 atoms, 10 k-points, spin-polarised, light settings): 31 s on 4 vCPUs (Intel Xeon).", "Together these used 71 vCPU-minutes."]}}